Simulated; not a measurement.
{"formula": "Mn2Os(CN)6", "space_group": "P-31m", "property": "orbital make-up of the electronic states", "method": {"name": "r²SCAN, with Löwdin's projections of the states", "program": "our DFT code", "known_error": "In our tests on 61 crystals, our DFT code and VASP agreed within 0.05 eV on a centre and 1 point on a share nine times in ten, but another choice of orbitals often changes a share by 10 to 60% of itself, and typically moves a centre by 0.1 eV, or by 0.3 for an early metal's d and 0.7 for a metal's p."}, "notes": ["Our DFT code projects the states on free atoms' orbitals, made orthogonal by Löwdin's method, and our own script averages over energy, so counts and shares are approximate.", "A shell's centre is the mean energy of the middle 80% of its filled states, over all its element's atoms, and its marks are the means around their 10% and 90% points. Its count includes its share of the bonds, so a formally empty shell has one too.", "What a shell has below the lowest energy that is counted, as in the 2s bands of N, O and F, is left out, so its count can be short.", "Energies are from the valence-band top, and states are counted down to −12 eV. A shell may have gaps between its marks, so its centre is a mean and needn't be a level. Weight in a distant band can pull a mark far out, and the centre too.", "The shares of the highest filled and the lowest empty state are means over any states that are degenerate with them. Those within 0.3 eV can differ, since a flatter band nearby can outweigh that state.", "The rest of the states lies in shells that aren't named, such as most elements' outer s, or in no orbital, as between the atoms. Most metals' empty p shells aren't projected on, so their neighbours' counts and shares take in part of that weight.", "These states are calculated without spin–orbit coupling, which would split Os 5d.", "The remaining notes are on the crystal's structure and ground state.", "r²SCAN can choose the wrong magnetic order, or give one to a crystal that really has none."], "caution": "The crystal's structure or ground state is in some doubt; see the notes after the results.", "structure": {"cell": {"a": 6.053, "c": 6.707}, "sites": [["Mn", "2c", "1/3", "2/3", 0], ["Os", "1b", 0, 0, 0.5], ["C", "6k", 0.2582, 0, 0.313], ["N", "6k", 0.3916, 0, 0.1856]], "relaxed_in": "r²SCAN", "starting_structure": "a calculated one from the Open Quantum Materials Database"}, "values": {"filled_shells": {"Mn 3d": {"electrons_per_atom": 5.2, "centre_eV": -2.08, "lower_mark_eV": -4.9, "upper_mark_eV": -0.4}, "Os 5d": {"electrons_per_atom": 6.7, "centre_eV": -3.25, "lower_mark_eV": -8.0, "upper_mark_eV": -0.6}, "C 2p": {"electrons_per_atom": 2.4, "centre_eV": -4.57, "lower_mark_eV": -7.5, "upper_mark_eV": -2.7}, "N 2p": {"electrons_per_atom": 3.9, "centre_eV": -4.43, "lower_mark_eV": -7.2, "upper_mark_eV": -1.8}}, "shares_within_0.3_eV_of_the_valence_band_top_percent": {"Mn 3d": 42, "Os 5d": 25, "N 2p": 23, "C 2p": 6, "the rest": 5}, "shares_within_0.3_eV_of_the_conduction_band_bottom_percent": {"Mn 3d": 40, "C 2p": 37, "N 2p": 10, "Os 5d": 1, "the rest": 12}, "shares_of_the_highest_filled_state_percent": {"Mn 3d": 39, "Os 5d": 30, "N 2p": 23, "C 2p": 4, "the rest": 4}, "shares_of_the_lowest_empty_state_percent": {"C 2p": 42, "Mn 3d": 34, "N 2p": 10, "the rest": 14}}, "ground_state": {"method": "r²SCAN", "program": "our DFT code", "energy_above_hull_meV_per_atom": 130, "magnetic_order": "antiferromagnetic"}, "notes_on_the_results": {"notes": ["The remaining notes are on the crystal's structure and ground state.", "Without a U, the gap in r²SCAN of a compound with moments on an open d shell can be several times too narrow."]}, "run_times": {"this_property": ["Our DFT code, r²SCAN single point with density of states (30 atoms, 75 k-points, 605-point k-mesh for the density of states, spin-polarised): 33 s on 16 vCPUs (AMD EPYC)."]}}